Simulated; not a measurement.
{"formula": "KNd(CO3)2", "space_group": "Pmn2_1", "property": "Bader charges", "method": {"name": "r²SCAN, with Bader's analysis of the density", "program": "our DFT code", "known_error": "In our tests on ten compounds of lanthanides with 4f in the core, our DFT code's charge on the lanthanide was 0.03 to 0.08 e higher than VASP's, and no other element's differed by more."}, "notes": ["A Bader charge is not an oxidation state: in a salt it's usually smaller, and in an alloy it also counts how the atoms share the space.", "Our own script averages the atoms' charges, and gives any maximum of the density on a bond between two like atoms of a non-metal or metalloid to those atoms.", "The remaining notes are on the crystal's structure and ground state.", "Nd is calculated as trivalent, with its 4f electrons held in the core, so their moment and levels are left out. Its PAW file is pslibrary's, regenerated with an added f projector that was set by agreement with VASP.", "The gap in r²SCAN is usually too narrow, but the 4f levels that are left out, above all Pr's and Tb's, can really lie inside a wide gap, and make the real one narrower still."], "values": {"mean_charges_e": {"K": 0.89, "Nd": 2.34, "C": 2.35, "O": -1.32}, "mean_basin_volumes_Å3": {"K": 20.2, "Nd": 15.9, "C": 3.2, "O": 15.5}}, "structure": {"cell": {"a": 9.754, "b": 6.495, "c": 8.538}, "sites": [["K", "4b", 0.2377, 0.0456, 0], ["Nd", "2a", 0, 0.4666, 0.2325], ["Nd", "2a", 0, 0.5317, 0.7343], ["C", "2a", 0, 0.9091, 0.2305], ["C", "2a", 0, 0.9734, 0.7454], ["C", "4b", 0.2496, 0.5376, 0.9253], ["O", "2a", 0, 0.1048, 0.2122], ["O", "2a", 0, 0.1696, 0.7504], ["O", "2a", 0, 0.8667, 0.8729], ["O", "2a", 0, 0.8762, 0.6131], ["O", "4b", 0.1137, 0.8079, 0.2381], ["O", "4b", 0.1337, 0.4713, 0.4923], ["O", "4b", 0.1387, 0.4651, 0.984], ["O", "4b", 0.2455, 0.6164, 0.7863]], "relaxed_in": "r²SCAN", "starting_structure": "a calculated one from the Materials Project"}, "ground_state": {"method": "r²SCAN", "program": "our DFT code", "energy_above_hull_meV_per_atom": 0, "magnetic_order_without_4f_moments": "none"}, "run_times": {"this_property": ["Our DFT code, r²SCAN single point with Bader charges (40 atoms, 72 k-points): 38 s on 16 vCPUs (AMD EPYC)."]}}